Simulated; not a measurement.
{"property": "capture of carriers at a defect's level", "host": "monoclinic HfO₂", "formula": "HfO2", "space_group": "P2_1/c", "defect": "Sr on a site of Hf next to W on a site of Hf", "symbol": "Sr_Hf–W_Hf", "level": "(+1/0)", "method": "Every value is calculated by DFT, and not measured, in our plane-wave PAW DFT code. Each is under its method's name: the screened hybrid HSE06; DD-r²SCAN, which is r²SCAN with a share of 1/ε∞ = 0.22 of unscreened exact exchange; the middle-range hybrid HISS; or plain r²SCAN, whose gap is too narrow. The cell has 144 sites, on r²SCAN's lattice, with one mean-value k-point and smooth cutoffs centred on 510 eV (HSE06 and HISS) and 540 eV (DD-r²SCAN and r²SCAN). Each charge's start came from a search of many sites, shapes and spins in r²SCAN and HSE06, on an earlier build. HSE06 relaxed those starts. To find two states that a downhill path joins, one charge's structure is then given the other charge and relaxed. Each method relaxed both states at those spins, and followed each along the line through the minima, with closed shells kept unpolarised. Lower electronic states were searched for at both minima's structures, and not at the other points. The points take a looser SCF tolerance than the default, which moved a test's energy by under 0.2 meV. Where the carrier leaves its orbital on the defect, the difference of the two curves is extended as a straight line. Levels have Kumagai and Oba's correction (Phys. Rev. B 89, 195205), and count from that method's own band edges. The ions beyond the cell are added, as a second vibration that a point charge displaces, to the relaxation energies, Huang–Rhys factors, light, barriers and cross-sections. Cross-sections follow Alkauskas, Yan and Van de Walle (Phys. Rev. B 90, 075202), on each method's anharmonic curves. All take HSE06's electron–phonon coupling with the bands within 26 meV of the edge, uncorrected for the cell's charge, and a point charge's Sommerfeld factor at HSE06's harmonic mean mass. That analysis is by our own code. There is no spin–orbit coupling, dispersion term, vibrational entropy or narrowing of the gap by vibrations.", "lab_check": {"result": "This kind missed most of the marks that were set before it was compared with measurements. Only its levels passed. The figures are HSE06's, mostly for Si, Ge and GaN, and no gate oxide or silicon nitride was checked.", "levels": "Passed in HSE06 and DD-r²SCAN, and missed in the other two. 55 of 57 were found, and missed by 0.13 eV on average (10% of the gap), and by up to 0.67. DD-r²SCAN's missed by 0.13, HISS's by 0.18 and r²SCAN's by 0.28. Differences within a host missed by 0.14 eV, which is 90% of their mean size, though those over 0.2 eV had the right sign in 93% of pairs. The only three in oxides (Ga₂O₃ and ZnO) were all about 0.4 eV too shallow (34 to 71% of their depth). HSE06's gaps of GaN and AlN are 8% too narrow, and the other hybrids' 5 to 16% too wide. Oxides' gaps may be further off.", "relaxation_energies": "Missed. 20 were too large by 0.17 eV on average (53% of the measured mean), as an offset and not a factor, and the other hybrids' were larger still. In GaN about 0.07 eV of that comes from how the measured ones are defined. Changes within a host were good to 28%, and those over 0.1 eV had the right sign in 96% of pairs. Ten phonon energies were 37% too low, largely as they leave out the ions beyond the cell.", "light": "Missed. All 16 energies were too low, by 0.45 eV on average (17%; DD-r²SCAN's missed by 12% and HISS's by 11%) and by up to 1.3 in ZnO, though changes over 0.2 eV within a host all had the right sign. Ten widths in GaN were within 11% on average, but their order was unreliable.", "cross_sections": "Missed badly. 30 of 44 got a value. The 16 that release under three times their relaxation energy were off by a median factor of 10, and by up to 10⁵. The other 14 were off by a median factor of about 6,000, and by up to 10¹⁰ or more, nearly all too low, as were all 7 at attractive centres.", "barriers": "Missed. The cross-sections' own had a value for only 11, which missed by 0.02 eV on average, or as much as their size. Of the 16 classical barriers on the curves, 8 were under 0.1 eV, and the rest were 0.12 to 2.3 eV. So a high barrier or a small cross-section here doesn't show that the real capture is slow."}, "known_error": "A random sample, of 69 levels of 25 defects, was repeated in HSE06 in a cell about twice as large, at one k-point. In gaps over 2 eV the levels moved by 0.3% of the gap on average, the relaxation energies by 1.5% of their mean and the barriers by 5% of theirs. In narrower gaps those were 1.3%, 7% and 27%, the last mostly in a few cases. Cross-sections typically moved under twofold, but at worst by over 10⁵ (in Ge). By the later, fuller set of those repeats, about one in nine distances between the minima, and one in seven Huang–Rhys factors, moved by 10% or more. Searching 26 crossings in all coordinates changed their barriers by about 20% of their mean, and lowered 5 by over 0.1 eV. In a small cell, VASP's HSE06 repeated 172 sums of the two relaxation energies to 0.3% of their mean in the wider gaps, and to 0.5% in the narrower. In one more it ended in another electronic state, and was 55% higher. A barrier that rests on an extended curve is rough. Searching 61 defects again, with three times the random moves, found a lower state at 7 of their 183 stable charges (4%).", "definitions": "Q is the mass-weighted distance along the straight line from the higher charge's minimum (x = 0) to the lower's (x = 1). A charge's relaxation energy is its energy at the other's structure above its own minimum. Its phonon energy is from the cell's curvature along Q about that minimum, and its Huang–Rhys factor counts the phonons in its relaxation. A barrier on the curves is the least classical energy at which the two states meet, with the carrier at its band's edge. Tunnelling or a crossing off the line can make a real activation energy far lower, and a repulsive centre's field adds to it. Marcus's is (released − λ)²/4λ, for the mean relaxation energy λ, where the two are within twofold. A capture is inverted if it releases more than the final charge's relaxation energy. Light's energies are vertical ones, between the level and that band's edge. They're given where they lie in the gap and both charges keep the carrier on the defect, and don't show that it glows. A width is at half height, for a Gaussian. It takes one vibration along the line for all those in the cell, and so is narrower than they would give wherever soft and stiff ones both take part. A cross-section is for direct capture by many phonons alone, into one final structure, and is the coefficient over √(3kT/m), with the density-of-states mass. It leaves out capture through excited or hydrogen-like states, other vibrations, Auger capture and light, so a real one can be far larger. The carrier is taken to be in its band, though many oxides trap holes by themselves. A host's atom between the sites, with an empty site beside it, has sometimes just swung aside by about 1 Å, with its bonds whole. A small v is a vacancy.", "notes_with_values_in_HSE06_unless_they_name_another_method": ["In this host HSE06 traps a hole with no defect, about 0.11 eV from its band's edge. So a defect binds one only by as much as its level is deeper than that.", "Some of these results are doubtful; see the notes after them."], "band_gap_eV": {"HSE06": 5.72, "DD-r²SCAN": 6.58, "HISS": 6.58, "r²SCAN": 4.59}, "level_above_valence_band_eV": {"HSE06": 0.6, "DD-r²SCAN": 1.07, "HISS": 1.09, "r²SCAN": 0.0}, "distance_between_the_minima_u½Å": {"HSE06": 2.98, "DD-r²SCAN": 3.04, "HISS": 3.11, "r²SCAN": 2.69}, "longest_move_of_an_atom_Å": {"HSE06": 0.31, "DD-r²SCAN": 0.26, "HISS": 0.23, "r²SCAN": 0.27}, "part_of_each_relaxation_energy_from_ions_beyond_the_cell_eV": 0.28, "states": [{"charge": 1, "net_spin_μB": 1, "structure_in_HSE06": "One Sr lies on a 7-fold site of Hf, with 7 O at 2.28 to 2.49 Å. One W lies on a 7-fold site of Hf, with 7 O at 1.80 to 2.29 Å. Those two atoms are 3.34 Å apart.", "relaxation_is_a_rough_one_from_an_extended_curve_in": "HSE06, DD-r²SCAN and r²SCAN", "relaxation_energy_eV": {"HSE06": 1.08, "DD-r²SCAN": 1.26, "HISS": 1.38, "r²SCAN": 1.01}, "phonon_energy_meV": {"HSE06": 31, "DD-r²SCAN": 31, "HISS": 31, "r²SCAN": 26}, "Huang_Rhys_factor": {"HSE06": 30.0, "DD-r²SCAN": 35.0, "HISS": 38.0, "r²SCAN": 32.0}}, {"charge": 0, "net_spin_μB": 0, "structure_in_HSE06": "One Sr lies on a 7-fold site of Hf, with 7 O at 2.27 to 2.49 Å. One W lies on a 7-fold site of Hf, with 7 O at 1.80 to 2.26 Å. Those two atoms are 3.34 Å apart.", "relaxation_energy_eV": {"HSE06": 1.47, "DD-r²SCAN": 1.46, "HISS": 1.5, "r²SCAN": 1.21}, "phonon_energy_meV": {"HSE06": 33, "DD-r²SCAN": 33, "HISS": 34, "r²SCAN": 32}, "Huang_Rhys_factor": {"HSE06": 40.0, "DD-r²SCAN": 39.0, "HISS": 40.0, "r²SCAN": 33.0}}], "electron_capture": {"reaction": "Sr_Hf–W_Hf(+1) + e⁻ → Sr_Hf–W_Hf(0)", "centre": "attractive", "energy_released_eV": {"HSE06": 5.12, "DD-r²SCAN": 5.51, "HISS": 5.48, "r²SCAN": 4.59}, "barrier_rests_on_an_extended_curve_in": "HSE06, DD-r²SCAN and r²SCAN", "barrier_on_the_curves_eV": {"DD-r²SCAN": "over 2.5", "HISS": "over 2.5"}, "Marcus's_barrier_eV": {"HSE06": "over 2.5", "DD-r²SCAN": "over 2.5", "HISS": "over 2.5", "r²SCAN": "over 2.5"}, "emitted_light_eV": {"HSE06": 3.65, "DD-r²SCAN": 4.05, "HISS": 3.98, "r²SCAN": 3.37}, "its_width_at_0_K_eV": {"HSE06": 0.61, "DD-r²SCAN": 0.59, "HISS": 0.59, "r²SCAN": 0.6}, "doubts_on_the_cross_section": "In HSE06 the capture releases over three times its relaxation energy, where one vibration gives far too little, and other routes usually take over. An attractive centre often captures much faster through its hydrogen-like states.", "direct_multiphonon_cross_section_at_300_K_cm²": {"HSE06": "under 1e-24", "DD-r²SCAN": "under 1e-24", "HISS": "under 1e-24", "r²SCAN": "under 1e-24"}, "in_HSE06": {"coupling_eV_per_u½Å": 0.011, "coupling_taken_at": "Sr_Hf–W_Hf(+1)", "Sommerfeld_factor_at_300_K": 10.0}}, "hole_capture": {"reaction": "Sr_Hf–W_Hf(0) + h⁺ → Sr_Hf–W_Hf(+1)", "centre": "neutral", "energy_released_eV": {"HSE06": 0.6, "DD-r²SCAN": 1.07, "HISS": 1.09, "r²SCAN": 0.0}, "barrier_rests_on_an_extended_curve_in": "HSE06, DD-r²SCAN and r²SCAN", "barrier_on_the_curves_eV": {"HSE06": 0.07, "DD-r²SCAN": 0.01, "HISS": 0.02}, "Marcus's_barrier_eV": {"HSE06": 0.09, "DD-r²SCAN": 0.02, "HISS": 0.02, "r²SCAN": 0.28}, "absorbed_light_that_frees_the_carrier_eV": {"HSE06": 2.07, "DD-r²SCAN": 2.53, "HISS": 2.6, "r²SCAN": 1.21}, "doubts_on_the_cross_section": "A value over 1.4e-14 cm² passes what s-wave scattering allows at 300 K, so it only shows that the capture is very fast.", "direct_multiphonon_cross_section_at_300_K_cm²": {"HSE06": 4.9e-15, "DD-r²SCAN": 4.2e-14, "HISS": 3e-14, "r²SCAN": 1.9e-18}, "its_range_among_the_hybrids_in_decades": 0.9, "in_HSE06": {"coupling_eV_per_u½Å": 0.042, "coupling_taken_at": "Sr_Hf–W_Hf(+1)", "Sommerfeld_factor_at_300_K": 1.0, "coefficient_at_300_K_cm³_per_s": 3.2e-08, "cross_section_cm²": {"150 K": 3.6e-15, "450 K": 6e-15}, "its_activation_energy_near_300_K_eV": 0.01}}, "agreement_between_methods": {"the_level_lies": {"in the gap's lower half": "HSE06, DD-r²SCAN and HISS", "outside the gap": "r²SCAN"}, "the_lower_barrier_on_the_curves_is": {"the hole's": "HSE06, DD-r²SCAN, HISS and r²SCAN"}, "the_electron's_capture_is": {"inverted": "HSE06, DD-r²SCAN, HISS and r²SCAN"}, "the_hole's_capture_is": {"not inverted": "HSE06, DD-r²SCAN, HISS and r²SCAN"}, "range_of_λ_among_the_hybrids_as_percent_of_its_mean": 12}, "atoms_in_HSE06": {"orbital_that_takes_the_carrier": "By Löwdin's projections at x = 0.5 and one k-point, which can make like atoms differ, it has 56% on O9 (mostly p) and 20% on O13 (mostly p), and 6% on the half of the atoms that is furthest from the defect.", "bonds_and_near_distances_that_change_most_Å_from_+1_to_0": ["O9–O13 2.34 → 2.71", "Hf1–O9 2.244 → 2.046", "Hf2–O9 2.062 → 1.942", "Hf2–O14 2.164 → 2.264", "Hf3–O13 2.199 → 2.110", "Hf2–O15 2.098 → 2.183", "O9–Sr1 2.346 → 2.267"], "columns": "atom | place at x = 0, in Å from the defect's middle | move to x = 1, in Å | moments at x = 0 and 1, in μB | Bader charges likewise", "nearest_atoms": ["Sr1 | -1.20 0.20 -1.14 | 0.00 0.00 0.00 | 0.03 0.00 | 1.60 1.60", "W1 | 1.20 -0.20 1.14 | 0.00 0.01 0.00 | 0.00 0.00 | 3.20 3.20", "O1 | -0.24 0.88 1.05 | 0.00 0.01 0.00 | 0.00 0.00 | -1.14 -1.15", "O2 | 0.10 -1.58 1.74 | -0.01 0.01 0.01 | 0.00 0.00 | -1.23 -1.24", "O3 | 0.81 -0.74 -0.62 | -0.02 -0.04 0.03 | 0.00 0.00 | -1.24 -1.23", "O4 | 1.90 1.21 2.42 | 0.00 0.01 0.01 | 0.00 0.00 | -1.33 -1.34", "O5 | 2.27 -1.15 2.70 | 0.00 0.01 -0.01 | 0.00 0.00 | -1.34 -1.34", "O6 | 2.88 -1.17 0.29 | 0.01 0.00 -0.01 | 0.00 0.00 | -1.34 -1.35", "O7 | 2.29 1.40 -0.08 | -0.02 -0.02 0.01 | 0.00 0.00 | -1.38 -1.38", "O8 | -2.04 -1.33 -2.65 | 0.00 0.00 -0.01 | 0.00 0.00 | -1.39 -1.40", "O9 | -0.15 2.24 -1.61 | 0.09 -0.21 -0.21 | 0.66 0.00 | -0.92 -1.34", "O10 | -2.45 -1.37 0.17 | -0.01 -0.02 0.01 | 0.01 0.00 | -1.39 -1.39", "O11 | -2.86 1.50 0.04 | 0.00 0.01 0.01 | 0.00 0.00 | -1.41 -1.41", "O12 | -2.43 1.44 -2.84 | -0.05 -0.01 0.00 | 0.00 0.00 | -1.40 -1.40", "Hf1 | -0.84 2.54 -3.73 | 0.04 -0.05 0.05 | 0.01 0.00 | 2.77 2.77", "Hf2 | 1.79 2.92 -1.53 | -0.14 -0.01 -0.02 | -0.01 0.00 | 2.75 2.75", "O13 | 0.47 4.37 -0.86 | 0.06 0.12 0.03 | 0.23 0.00 | -1.23 -1.36", "O14 | 2.79 3.94 0.10 | 0.00 -0.01 0.02 | 0.00 0.00 | -1.41 -1.41", "Hf3 | 1.21 5.03 1.10 | 0.00 0.01 -0.01 | 0.01 0.00 | 2.77 2.77", "O15 | 3.27 4.04 -2.51 | -0.02 -0.01 0.00 | 0.00 0.00 | -1.40 -1.41"]}, "curves_in_HSE06": {"columns": "x | Q in u½Å | the cell's energy in eV above its own minimum, of Sr_Hf–W_Hf(+1) | of Sr_Hf–W_Hf(0). Brackets mark a point that the curve leaves out, as one charge's electrons are changing their state there or before it, and a dash one that wasn't obtained.", "points": ["-1.52 | -4.54 | 2.616 | (7.318)", "-1.14 | -3.39 | 1.412 | 5.495", "-0.76 | -2.26 | 0.610 | 3.731", "-0.38 | -1.14 | 0.153 | 2.295", "0.00 | 0.00 | 0.000 | 1.186", "0.25 | 0.75 | 0.060 | 0.663", "0.50 | 1.49 | 0.231 | 0.292", "0.75 | 2.24 | 0.475 | 0.072", "1.00 | 2.98 | (0.635) | 0.000", "1.35 | 4.01 | (0.772) | 0.136", "1.73 | 5.16 | (1.203) | 0.594", "2.13 | 6.34 | (1.971) | 1.394", "2.55 | 7.59 | (3.135) | 2.594"]}, "host_crystal": {"primitive_cell_Å": ["5.1136 0.0000 -0.0068", "0.0000 5.1816 0.0000", "-0.8647 0.0000 5.2237"], "supercell_matrix": [[-1, 2, -1], [1, 2, 1], [2, -1, -1]], "nearest_image_Å": 12.4, "means_over_directions_in_r²SCAN": {"optical_permittivity": 4.55, "static_permittivity": 17.6, "mean_longitudinal_optical_phonon_meV": 83}, "masses_of_one_band_and_valley_in_HSE06": {"electron": {"density_of_states": 1.6, "harmonic_mean": 1.3}, "hole": {"density_of_states": 3.1, "harmonic_mean": 2.7}}}, "notes_on_the_results": {"notes_with_values_in_HSE06_unless_they_name_another_method": ["This Sr_Hf–W_Hf(+1) lies 0.15 eV above the lowest that was found at that charge, and so is metastable. The level between the two charges' lowest states is at 0.75 eV from the valence band's edge.", "Sr_Hf–W_Hf(+1) is never the lowest charge (a negative U), by at least 0.06 eV: +2 and 0 are equal at 0.81 eV from the valence band's edge.", "In r²SCAN the level lies outside the gap, so one of the two charges would give up its carrier to a band."]}, "run_times": ["HSE06 relaxation and search for lower electronic states in our DFT code, 4 runs (144 atoms): 30 to 50 s each on one H100.", "HSE06 in our DFT code: both charges' relaxations, the points of both curves, and the searches for lower electronic states (144 atoms): 284 s on one H100.", "HSE06 relaxation of the perfect supercell, and band edges in the primitive cell, in our DFT code (144 atoms): 19 s on one H200.", "HSE06 electron–phonon couplings with the band edges in our DFT code (144 atoms): 126 s on one H100.", "DD-r²SCAN in our DFT code: both charges' relaxations, the points of both curves, and the searches for lower electronic states (144 atoms): 379 s on one H100.", "DD-r²SCAN relaxation of the perfect supercell, and band edges in the primitive cell, in our DFT code (144 atoms): 17 s on one H200.", "HISS in our DFT code: both charges' relaxations, the points of both curves, and the searches for lower electronic states (144 atoms): 394 s on one H100.", "HISS relaxation of the perfect supercell, and band edges in the primitive cell, in our DFT code (144 atoms): 49 s on one H200.", "r²SCAN in our DFT code: both charges' relaxations, the points of both curves, and the searches for lower electronic states (144 atoms): 1,427 s on 32 vCPUs (AMD EPYC 9755).", "r²SCAN relaxation of the perfect supercell, and band edges in the primitive cell, in our DFT code (144 atoms): 20 s on 32 vCPUs (AMD EPYC)."]}